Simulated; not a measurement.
{"formula": "TiSn3O8", "space_group": "Immm", "property": "point defect", "of": {"defect": "Nb on Ti's site"}, "method": {"name": "r²SCAN supercell at one k-point, searched from several starting structures in PBEsol, relaxed in VASP, given its energies by single points in our DFT code, corrected for its size, and set against HSE06's band edges, with VASP's changes of energy in a larger supercell of 252 atoms", "program": "VASP 6.6.1 for the supercells' structures, with our DFT code for their energies, our DFT code for the band edges and the permittivity, and pydefect 0.10.1 for the correction", "known_error": "Twenty donors' levels were 0.15 eV from measured ones on average, but the seven deeper than 0.1 eV were 0.4 off and the worst 1.4; formation energies were 0.5 eV off for Schottky and Frenkel pairs, nearly all in halides, and a like calculation of neutral oxygen vacancies was 0.8 eV off; those tests had no larger supercell. All those tests but the oxygen vacancies' had VASP's energies for the supercells, and not our DFT code's. The cells weren't relaxed again in our DFT code, which would usually change the energies only slightly. A capture's relaxation and emission peak are more sensitive to that."}, "notes": ["Charges from +1 to −1 were calculated, in a supercell of 96 atoms whose images lie 11.3 Å apart. There, at one mean-value k-point, away from Γ, VASP relaxed ten defect structures with PBEsol, and then, with r²SCAN, the best at each charge that the defect held. A relaxation stops, often at its first step in the second functional, once it is predicted to gain under 4 meV more in the first or 8 meV in the second, and that gain is counted. One that runs out of steps may have up to 50 meV left. The size correction (after Kumagai and Oba) uses a static permittivity of 19 to 23 by axis.", "Only the nearest neighbours are listed, so longer bonds may be left out. In such a compound of Ti, HSE06's gap may be too wide as well as too narrow, and the levels' depths err with it. The edges' error also passes into the formation energies of charged states, and of those with a shallow or localised carrier.", "The remaining notes are on the crystal's structure and ground state.", "The gap in r²SCAN is typically 20 to 30% too narrow, by our tests."], "caution": "Some of these results are doubtful; see the notes after them.", "structure": {"cell": {"a": 6.291, "b": 6.669, "c": 6.681}, "sites": [["Ti", "2a", 0, 0, 0], ["Sn", "2b", 0, 0.5, 0.5], ["Sn", "4f", 0.2492, 0.5, 0], ["O", "4g", 0, 0.2997, 0], ["O", "4h", 0, 0.1964, 0.5], ["O", "8m", 0.2392, 0, 0.1906]], "relaxed_in": "r²SCAN", "starting_structure": "an ordered model of a disordered alloy, made by putting other elements into a structure from the Materials Project or the Crystallography Open Database and relaxing it with the learned potential PET-OMat"}, "values": {"host_band_gap_eV": 3.76, "stable_charges": [1, 0], "further_charges_may_be_stable": true, "transition_levels": [{"charges": "+1/0", "above_valence_band_eV": 3.05, "below_conduction_band_eV": 0.72, "kind": "electron localised at the defect"}], "formation_energy_with_fermi_level_at_valence_band_top_eV": {"+1": -2.83, "0": 0.22}, "formation_energy_with_fermi_level_in_mid_gap_eV": -0.95, "growth_for_these_energies": {"favours_the_defect": "most", "chemical_potentials_from_elements_at_0_K_eV": {"Nb": -3.23, "Ti": -4.37}, "in_equilibrium_with": ["the phases into which the crystal would decompose, in its place", "solid SnO₂ from the Materials Project", "solid SnNb₂O₆ from the Materials Project"]}, "unpaired_electrons": {"+1": 0, "0": 1}}, "ground_state": {"method": "r²SCAN", "program": "our DFT code", "energy_above_hull_meV_per_atom": 28, "magnetic_order": "none"}, "notes_on_the_results": {"notes": ["Aligned by the mean electrostatic potential, HSE06's valence-band top lies 0.83 eV below r²SCAN's, and its conduction-band bottom 0.48 eV above r²SCAN's, whose gap is 2.46 eV with the supercell's settings. These values leave out spin–orbit coupling, which hardly changes the ground state's gap. Unless it is said below, a deep level stays put while those edges move, so its depth changes by that edge's shift.", "The formation energies and levels are from single points in our DFT code with r²SCAN, at the same k-point, on the structures that VASP relaxed: the perfect cell's and the defect's at charges of +1, 0 and −1, and also as the trapped electron distorts it. The elements' energies are our DFT code's too, as the chemical potentials are. The structures, the spins, the orbitals that decide which states count, the changes in the larger supercell and the relaxation that follows a capture are VASP's. So are r²SCAN's own gap and band edges above, and the energy by which the perfect crystal traps a carrier, which therefore compares only roughly with the energies here.", "With r²SCAN, VASP also relaxed the states that are stable or nearly so in a larger supercell, of 252 atoms whose images lie 14.8 Å apart, and corrected them likewise. That changed their energies by −0.04 eV at +1, −0.06 eV at 0 and −0.03 eV at 0 with the electron trapped. The results include those changes, while the structures, the relaxation that follows a capture and any other state's energy are the first cell's. Counting from the valence-band top, the first cell alone gave (+1/0) at 3.04 eV.", "At the level (+1/0) the electron is localised on a single Nb (one with 6 O neighbours). Its energy is taken from the orbital that it fills, in the distorted cell with that orbital empty, since r²SCAN would spread it out, and moves with the conduction-band bottom from r²SCAN to HSE06. It isn't known whether the defect can turn negative, since no starting structure put a second electron into the first one's distortion.", "At a charge of +1, it has 6 O at 2.01 Å, where Ti had 6 O at 1.97 to 2.00 Å. At a charge of 0 the defect has the localised electron. 81% of its orbital is on one Nb. The Nb's 6 bonds to O, of 2.01 Å, lengthen by between 0.01 and 0.07 Å.", "These energies put the crystal 28 meV per atom above its competing phases of other formulas, which is within the functional's error, so it is taken as level with them, which narrows the chemical potentials' range or fixes them.", "No figures are given for its capture of a hole at a charge of 0, since the larger supercell changed the energies of the two charges, but the atoms' relaxation between them was calculated only in the smaller one.", "Where Nb has a partly filled d or f shell, its levels are less sure, since r²SCAN misplaces such a shell. At a charge of −1 the extra electrons spread widely from each of the search's usual starting structures that settled in PBEsol, whose conduction band lies too low. A DX centre isn't ruled out.", "By this method an electron also traps itself in the perfect crystal, by 0.31 eV, so no more than the rest of its depth binds it to the defect.", "O₂ is taken as no richer than at 1000 K and 1 bar, and all else is at 0 K. With the Fermi level less than 2.83 eV above the valence-band top its energy is below zero, so it would form until it had pushed the Fermi level back."]}, "run_times": {"this_property": ["Our DFT code, r²SCAN single point, 6 runs: from 6 s (12 atoms, 4×4×4 k-mesh) to 1.9 min (96 atoms, 1 k-point, spin-polarised) on 4 vCPUs (Intel Xeon), summing to 5.9 min.", "Our DFT code, HSE06 single point with band energies (12 atoms, 4×4×4 k-mesh, bands at 1 k-point): 25 s on 16 vCPUs (Intel Xeon).", "Our DFT code, r²SCAN single point with band energies, 2 runs (12 atoms, 5×5×5 k-mesh): 8 s (bands at 4 k-points) and 21 s (bands at 18 k-points) on 4 vCPUs (Intel Xeon).", "Our DFT code, r²SCAN DFPT Γ-point phonons, permittivity and Born charges with their ground state (12 atoms, 108 k-points, further k-points of its own for the field's response): 29 s on 16 vCPUs (Intel Xeon).", "pydefect, finite-size charge corrections, 19 runs: 2 to 4 s each on 4 vCPUs (AMD EPYC), summing to 44 s.", "Its runs, timed or not, include those on the perfect crystal, and any on an element, but not those behind its hull of competing phases."]}}